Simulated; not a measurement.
{"formula": "SrCeTcN4", "space_group": "P2_1/m", "property": "effective masses", "method": {"name": "r²SCAN without spin–orbit coupling or phonons, as the bare bands' conductivity masses, averaged over each edge's carriers at 300 K", "program": "The DFT code and BoltzTraP2 26.3.1", "known_error": "We have no test on magnets or on bands as narrow as its holes', whose masses depend strongly on the functional, and whose real carriers often hop as small polarons."}, "notes": ["A carrier's mass is the harmonic mean over directions.", "The distance to the next band is the least at one k-point, among the states within 0.1 eV of the edge.", "The moments are held in their order, which a real crystal may have lost at 300 K. Another order, even of nearly the same energy, can halve or double a heavy mass.", "Coordinates of k are in the reciprocal axes of the conventional cell.", "The remaining notes are on the crystal's structure and ground state.", "r²SCAN leaves the 4f electron of trivalent Ce at the Fermi level, which can make an insulator a metal. A partly filled 4f shell has several states in r²SCAN, and a calculation can end in one that is up to 0.1 eV per atom above the lowest.", "Beside the open 4f shell of trivalent Ce, Eu or Yb, the gap in r²SCAN usually opens at the 4f levels, and was 4 to 8 times too narrow in our tests on five oxides.", "r²SCAN can choose the wrong magnetic order, or give one to a crystal that really has none."], "caution": "Some of these results are doubtful; see the notes after them.", "structure": {"cell": {"a": 6.051, "b": 5.773, "c": 7.078, "beta": 106.69}, "sites": [["Sr", "2e", 0.2148, 0.25, 0.4259], ["Ce", "2e", 0.2864, 0.25, 0.9452], ["Tc", "2e", 0.7462, 0.25, 0.8145], ["N", "2e", 0.9264, 0.25, 0.0619], ["N", "2e", 0.936, 0.25, 0.6582], ["N", "4f", 0.4486, 0.5049, 0.2222]], "relaxed_in": "r²SCAN", "starting_structure": "a calculated one from the Alexandria database"}, "values": {"electron_mass_mₑ": 2.0, "electron_masses_by_direction_mₑ": {"at 2° from c": 1.2, "along b": 2.1, "at 2° from the normal to the bc plane": 5.2}, "electron_density_of_states_mass_mₑ": 2.6, "effective_density_of_conduction_states_at_300_K_per_cm3": 1.1e+20, "conduction_bottom_at": "Γ", "distance_to_the_next_conduction_band_of_its_spin_eV": 0.18, "hole_mass_mₑ": 13, "hole_masses_by_direction_mₑ": {"along b": 6.5, "at 19° from a": 16, "at 19° from the normal to the ab plane": 45}, "hole_density_of_states_mass_mₑ": 9.0, "effective_density_of_valence_states_at_300_K_per_cm3": 6.8e+20, "valence_top_at": "zone-boundary point k = (0.5, 0.5, −0.5)", "distance_to_the_next_valence_band_of_its_spin_eV": 2.03}, "ground_state": {"method": "r²SCAN", "program": "dft", "energy_above_hull_meV_per_atom": 37, "magnetic_order": "antiferromagnetic", "kind_of_order_is_decided_in_this_method": false}, "notes_on_the_results": {"notes": ["The gap of these bands, 0.15 eV, is well under HSE06's, 1.77, so their edges may be other states than the real ones, or have other shapes.", "The conduction band may be cerium's 4f, which r²SCAN misplaces.", "The remaining notes are on the crystal's structure and ground state.", "The magnetic order is undecided, since the states that were compared may fill their orbitals differently."]}, "run_times": {"this_property": ["r²SCAN single point with band energies, 5 runs (14 atoms, 160 k-points, spin-polarised): from 59 s (bands at 77 k-points) to 4.1 min (bands at 320 k-points) on 16 vCPUs, summing to 12 min.", "BoltzTraP2, band interpolation and Boltzmann transport (14 atoms, 8 bands, 333 irreducible k-points): 5 s on 4 vCPUs (AMD EPYC).", "Together these used 3.2 vCPU-hours."]}}